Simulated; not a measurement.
{"step": "CNC(CH3)NCHO* + O* → CNC(CH3)NCO* + OH*", "face": "Ir(111)", "about": "Part of a network of reactions for the thermal atomic layer deposition of Ir on itself. The slab was cut from the crystal at rev-vdW-DF2's lattice (a = 3.859 Å), and is 11.1 Å thick, with its lowest 67% of atoms held. In rev-vdW-DF2's tests of this slab with Cl, CO and an adatom, a finer k-mesh than the energies' moved an energy of adsorption by up to 0.02 eV (1.0%), a wider cell (where the site was the same) by 0.05 eV (2.3%), and more held layers by 0.06 eV (2.9%), where the percentages are of those energies' mean size.", "method": "Plane-wave PAW DFT in our DFT code. rev-vdW-DF2 made the structures and vibrations, from starts that learned potentials proposed, and r²SCAN+rVV10, optB88-vdW and RPBE are single points on those structures. optB88-vdW is close kin to rev-vdW-DF2, so their agreement shows little, and RPBE has no dispersion, so it binds large fragments too weakly. A star marks what is adsorbed. Each fragment is alone in its cell on a clean face, where a film that grows is crowded and rough. Energies are electronic, with no zero-point energy unless they say so. The slab is Ir96, with its lowest 64 atoms held, in a cell of 1.03 nm² by 30 Å, with a dipole correction. Its k-mesh is 2×2 shifted for structures and 3×3 shifted for energies, which are extrapolated from a Gaussian smearing of 0.2 eV. Each energy had a search for lower electronic states. rev-vdW-DF2's also tested for a magnet, and the other methods have spin only where it found one. Wavenumbers are with the slab held still, so by the reduced mass the stretch of a bond to one of its atoms is too low, by up to about half where that atom is much the lighter. Reactants and products are each at their lowest found, and apart, from runs that aren't among those timed here. Atoms count as bonded within 1.22 times the sum of their covalent radii plus 0.1 Å, and hollows of different stacking aren't told apart.", "search": "The learned potential PET-MAD began 18 scans and 40 guesses with the bonds half made, and refined the lowest, which it also tried at 24 other places. Another learned potential climbed from 32 copies of the lowest tops. DFT tried 3 of the lowest paths, and a lower one may exist. Moves between sites and conformers are taken to be faster than the step. One calculator jumped between all these structures, which is the likely cause of any warning on its trajectory's energy.", "known_errors": ["Against 15 barriers of small molecules on Ru, Rh, Ir and NiAl, derived from measurements (three are those of functionals that match molecular beams, one of them RPBE), the mean absolute error was 0.41 eV (46% of the mean size) in rev-vdW-DF2, 0.50 (55%) in r²SCAN+rVV10, 0.35 (39%) in optB88-vdW and 0.16 (18%) in RPBE. On average rev-vdW-DF2 put the 7 from the gas 0.56 eV (77%) too low, the 5 splittings on the surface 0.29 eV (31%) too low and the 3 recombinations 0.28 eV (22%) too high. In rev-vdW-DF2, 29 differences between them of over 0.2 eV (0.87 on average) were 58% off, and 86% had the right sign. So rev-vdW-DF2 missed our pass mark (0.2 eV and 25%, with differences under 50% off and 85% right in sign). RPBE met it. Trends between faces are barely tested. No measured case had a halogen, a precursor or a large ligand, or was on Mo or a silicide.", "A random 162 steps were searched again on PET-MAD alone, about three times as hard and from another seed. In rev-vdW-DF2 its top was over 0.1 eV lower (about 14% of a typical barrier) in 24, and that much higher in 11. Only 10 of the lower ones were converged saddles that lead to the products, and those were at most 0.5 eV lower.", "As a test of the program alone, VASP made r²SCAN+rVV10 single points on the same structures for 1099 steps of smaller fragments without spin. Its barriers differed from our DFT code's by a mean 0.004 eV (0.6% of their mean size), and by at most 0.03."], "outcome": "The top is a saddle that was converged on DFT's forces, with a negative curvature along its mode. DFT relaxations from its two sides gave the structures before and after it. Those could stop at 0.05 eV/Å, so either may be a shelf and no true minimum.", "top_above_the_reactants_eV": {"rev-vdW-DF2": 2.23, "r²SCAN+rVV10": 2.48, "optB88-vdW": 2.23, "RPBE": 2.11, "range": "0.37 eV, 16% of their mean size (0.25 eV without RPBE)"}, "reaction_energy_eV": {"rev-vdW-DF2": 0.02, "r²SCAN+rVV10": 0.06, "optB88-vdW": 0.06, "RPBE": -0.07, "range": "0.13 eV, of values near zero (0.04 eV without RPBE)", "signs": "differ, but only by RPBE's"}, "rates": {"about": "By transition-state theory, at kT/h over the highest in free energy of the top and the two sides, with no tunnelling, diffusion or count of equivalent paths. Where two fragments meet, a constant is per site, and is to be multiplied by both coverages. The adsorbate's atoms vibrate harmonically on a rigid slab, with imaginary modes and those under 50 cm⁻¹ raised to that, which understates the entropy of what is loosely bound.", "°C": [200, 300, 400], "forward": {"rev-vdW-DF2_zero_point_change_to_the_top_eV": -0.19, "rev-vdW-DF2_prefactor_over_the_top_at_300_°C_per_s": "8.7e+13", "log10_rate_constant_per_s": {"rev-vdW-DF2": [-7.8, -3.9, -1.2], "r²SCAN+rVV10": [-10.5, -6.2, -3.1], "optB88-vdW": [-7.9, -4.0, -1.2], "RPBE": [-6.6, -2.9, -0.3], "range": [3.9, 3.3, 2.8], "range_without_RPBE": [2.7, 2.3, 1.9]}}, "backward": {"rev-vdW-DF2_zero_point_change_to_the_top_eV": -0.14, "rev-vdW-DF2_prefactor_over_the_top_at_300_°C_per_s": "2.0e+13", "log10_rate_constant_per_s": {"rev-vdW-DF2": [-8.8, -4.9, -2.1], "r²SCAN+rVV10": [-11.1, -6.8, -3.7], "optB88-vdW": [-8.4, -4.5, -1.8], "RPBE": [-8.5, -4.7, -1.9], "range": [2.7, 2.3, 1.9], "range_without_RPBE": [2.7, 2.3, 1.9]}}}, "in_rev-vdW-DF2": {"apart": {"CNC(CH3)NCHO*": "C to 3 Ir; N to 1 Ir; O to 1 Ir", "O*": "O to 3 Ir", "CNC(CH3)NCO*": "C to 3 Ir; N to 1 Ir; C to 1 Ir", "OH*": "O to 2 Ir"}, "along_the_path": {"before": {"eV_against_the_top_on_the_structures_mesh": -1.3, "parting_C9–H10_Å": 1.1, "forming_H10–O12_Å": 2.14, "bonded": "C to 3 Ir; N to 1 Ir; O to 3 Ir"}, "top": {"eV_against_the_top_on_the_structures_mesh": 0.0, "parting_C9–H10_Å": 1.56, "forming_H10–O12_Å": 1.06, "bonded": "C to 3 Ir; N to 1 Ir; O to 2 Ir"}, "after": {"eV_against_the_top_on_the_structures_mesh": -0.93, "parting_C9–H10_Å": 4.59, "forming_H10–O12_Å": 0.98, "bonded": "C to 3 Ir; O to 2 Ir"}}, "at_the_top": {"bonds_to_the_slab_Å": {"C1–Ir(s)": [2.02, 2.04, 2.07], "N8–Ir(s)": [2.17], "O12–Ir(s)": [2.1, 2.16]}, "own_bonds_Å": {"C1–N2": 1.33, "N2–C3": 1.3, "C3–C4": 1.5, "C3–N8": 1.42, "N8–C9": 1.32, "C9–O11": 1.2}, "bader_charge_e": -0.96, "bader_charges_e": {"C1": 0.17, "N2": -1.18, "C3": 0.99, "C4": 0.04, "N8": -1.06, "C9": 1.39, "O11": -1.01, "O12": -0.89}, "work_function_eV": {"clean": 5.75, "with_it": 5.06}, "d_band_centre_of_the_bonded_atoms_when_clean_eV": -2.13, "largest_move_of_a_slab_atom_Å": 0.16, "wavenumbers_cm-1": "533i 41 67 116 153 171 212 236 247 251 279 314 379 444 466 477 534 566 618 760 813 943 973 1006 1049 1152 1260 1359 1415 1425 1526 1781 1982 2958 3016 3069", "structure_Å": "C1 0.00 0.00 1.26; N2 0.30 0.08 2.56; C3 1.29 0.73 3.08; C4 1.47 0.70 4.56; H5 1.15 1.64 5.02; H6 0.85 -0.11 4.96; H7 2.52 0.54 4.84; N8 2.23 1.46 2.30; C9 2.92 2.41 2.92; H10 4.32 2.63 2.26; O11 2.87 3.11 3.89; O12 5.08 2.92 1.58; Ir(s) -1.50 -0.84 0.12; Ir(s) 1.31 -0.90 0.01; Ir(s) -0.17 1.60 0.02; Ir(s) 2.55 1.52 0.15; Ir(s) 3.95 3.91 0.03; Ir(s) 5.32 1.52 0.04"}}, "run_times": ["a search for a fragment's poses with the learned potential PET-MAD (107 atoms): 880 s on 16 vCPUs (AMD EPYC).", "a search for a step's saddles with the learned potential PET-MAD (108 atoms): 1,739 s on 16 vCPUs (AMD EPYC).", "rev-vdW-DF2 search for a saddle and its ends in our DFT code, with the learned potential PET-MAD choosing the steps, 2 runs (108 atoms): 953 to 1,395 s each on 16 vCPUs (AMD EPYC).", "rev-vdW-DF2 relaxation of a slab in our DFT code (96 atoms): 58 s on 16 vCPUs (AMD EPYC).", "rev-vdW-DF2 single point on a slab in our DFT code, with a search for lower electronic states, 3 runs (96 to 108 atoms): 37 to 1,828 s each on 16 vCPUs (AMD EPYC, Intel Xeon).", "r²SCAN+rVV10 single point on a slab in our DFT code, with a search for lower electronic states, 2 runs (96 to 108 atoms): 276 to 280 s each on 16 vCPUs (AMD EPYC).", "optB88-vdW single point on a slab in our DFT code, with a search for lower electronic states, 2 runs (96 to 108 atoms): 70 to 113 s each on 16 vCPUs (AMD EPYC).", "RPBE single point on a slab in our DFT code, with a search for lower electronic states, 2 runs (96 to 108 atoms): 52 to 141 s each on 16 vCPUs (AMD EPYC, Intel Xeon).", "searches for saddles and their ends with a learned potential, and not DFT (108 atoms): 20 s on one shared H100.", "rev-vdW-DF2 force constants of an adsorbate by finite differences in our DFT code, 2 runs (108 atoms): 1,038 to 1,388 s each on 16 vCPUs (AMD EPYC, Intel Xeon)."]}